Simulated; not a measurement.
{"property": "adsorption energy beyond DFT", "adsorbate": "H2O", "adsorbate_name": "water", "adsorbate_formula": "H2O", "surface": "bare Pt(111)", "series": ["Adsorption of the hydrides of C, N, O and F on bare Pt(111), changing the element", "Adsorption of water and the alcohols, ROH, on bare Pt(111), changing the group R", "Adsorption of OHx on bare Pt(111), changing the number of H", "Adsorption of oxidants on bare Pt(111), changing the oxidant", "Adsorption of H2O on the close-packed faces of bare metals, changing the metal"], "definition": "The energy of the slab with one adsorbate, less those of the relaxed clean slab and the free adsorbate, so that a negative one means binding. It has no zero-point, thermal or spin–orbit term.", "slab": "The slab was cut from the bulk crystal, with 4 atomic layers. The lowest 2 are held at the bulk's places. Its cell has 64 Pt, and one adsorbate on one side, which is 0.94 per nm².", "structures": "A value beyond DFT is from single points on r²SCAN+rVV10's lattice and structures, and not at its own minimum. The structure with the adsorbate is the lowest found in which it stays whole, from poses that learned potentials proposed. Its O is bonded to 1 Pt of the surface.", "methods": {"RPA": "Exact exchange and the RPA's correlation on PBEsol's orbitals, with PAW, cutoffs of 570 eV for the orbitals and 200 eV for the response, and the DFT code's own corrections for that cutoff and for the mesh. It takes the whole slab, without spin, in a cell 22 Å high, with a shifted 2×2 mesh, and the free adsorbate in a box. The slab has Fermi–Dirac smearing of 0.1 eV.", "the functionals": "Plane-wave PAW DFT, with a dipole correction and Gaussian smearing of 0.2 eV, extrapolated to none. r²SCAN+rVV10 relaxed the slabs at a cutoff of 570 eV with a Γ-centred 3×3 mesh. rev-vdW-DF2, vdW-DF2 and RPBE each relaxed the lowest structure and its references again, with no search of its own (so a looser form may be lower in it) and with the slab scaled to its own lattice, at 510 eV (570 for vdW-DF2). The free adsorbate is in a box, at Γ with 0.01 eV of smearing. The DFT code's cutoffs are the middle of a smooth edge, and its single points have its search for lower electronic states. The slab's runs have no spin."}, "known_errors": {"beyond DFT": "Against 16 measured energies of NH₃ and small organic molecules on Cu, Ag, Au and Pt, RPA erred by 0.12 eV (18%) on average, and missed our marks for changes between like cases; r²SCAN+rVV10 erred by 0.22 eV (31%) in the same cases. In tests of convergence alone, a finer mesh or a higher response cutoff moved the RPA by 0.01 eV (1%) on average.", "the functionals": "Against 16 measured energies of NH₃ and small organic molecules on Cu, Ag, Au and Pt, r²SCAN+rVV10 failed our check. It missed them by 0.22 eV on average (31% of their mean), always binding too strongly, and changes between like cases by 0.22 eV (42%). The other methods' errors in the energies were 11% in rev-vdW-DF2, 34% in vdW-DF2 and 55% in RPBE (4 cases). Against the RPA on its own structures, on Cu, Ru, Mo and TiN, r²SCAN+rVV10 bound molecules more strongly by 0.42 eV on average (44%, in 38 cases), and atoms and radicals by 0.45 eV (12%, in 17). rev-vdW-DF2 did so by 21% and 13%. In 70 random cases, two searches that were at least as thorough as this one differed by over 0.05 eV in five (by up to 1.2 eV, or about 50%), and in a sixth only one of them found a minimum with the molecule whole. So a lower structure is missed in a few per cent or more. In 25 cases, 1.3 to 2 times the area moved the energy by 0.02 eV on average (1%), and 0.19 at most. On ten metallic faces two more held layers moved CO's and O's energies by 0.06 eV on average (2%), and by 0.13 at most."}, "notes": ["The energies here count from the unsheared slab, with the crystal's own stacking."], "adsorption_energy_eV": {"RPA": -0.28, "r²SCAN+rVV10": -0.51, "rev-vdW-DF2": -0.39, "vdW-DF2": -0.28, "RPBE": -0.05}, "agreement": "All the methods agree on the sign.", "structure": {"about": "In Å, from the slab's nearest atom, with z along the outward normal.", "cell_ang": [[11.102, 0.0, 0.0], [-5.551, 9.615, 0.0], [0.0, 0.0, 24.0]], "adsorbate": ["O -0.04 0.12 2.32", "H 0.49 0.92 2.46", "H -0.96 0.40 2.46"], "nearest_atoms_of_the_slab": ["Pt 0.00 0.00 0.00", "Pt 1.39 2.43 -0.03", "Pt -2.80 0.01 -0.03", "Pt -1.40 2.43 -0.04", "Pt 2.79 0.01 -0.04", "Pt -1.40 -2.41 -0.04", "Pt 1.40 -2.41 -0.04", "Pt -4.17 2.42 -0.03", "Pt 0.00 4.82 -0.03", "Pt 4.16 2.42 -0.03"]}, "run_times": ["the RPA on PBEsol's orbitals, in the DFT code, 2 runs (64 to 67 atoms): 173 to 190 s each on one H200.", "the RPA on PBEsol's orbitals, for the free adsorbate, in the DFT code (3 atoms): 14 s on one H200."]}